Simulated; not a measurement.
{"formula": "MnTcO4F", "space_group": "C2/m", "property": "magnetic ground state among collinear orders", "method": {"name": "r²SCAN+U (U = 1.7 eV on Mn)", "program": "dft", "known_error": "On oxides and halides with a U in our tests, it told rightly whether a magnet has a net moment or is an antiferromagnet in 158 of 184, missed measured ordered moments by 0.3 μB on average, and gave an order to 10 of 11 that really have none. Its competing phases and elements may have used any of our builds. Put on one zero, their energies agreed within 0.13 meV per atom in nine of ten, but about one magnetic run in fifty ended in another state."}, "notes": ["The moments are spins alone, and a site's is that within a sphere whose radius is about 0.4 of its atom's shortest bond.", "In our tests on oxides, the gap in r²SCAN with a U missed measured ones by 0.5 eV on average, and was about as often too wide as too narrow."], "caution": "Some of these results are doubtful; see the notes after them.", "structure": {"cell": {"a": 8.792, "b": 7.122, "c": 8.083, "beta": 116.47}, "sites": [["Mn", "4i", 0.1683, 0, 0.1804], ["Tc", "4i", 0.3592, 0, 0.7007], ["O", "4i", 0.2166, 0, 0.47], ["O", "4i", 0.4376, 0, 0.2793], ["O", "8j", 0.1694, 0.3032, 0.1949], ["F", "4i", 0.0871, 0, 0.9033]], "relaxed_in": "r²SCAN+U (U = 1.7 eV on Mn)", "starting_structure": "a calculated one from the Alexandria database"}, "values": {"magnetic_order": "antiferromagnetic", "kind_of_order_is_decided_in_this_method": true, "net_moment_μB_per_formula_unit": 0.0, "site_moments_μB": {"Mn": [4.07, -4.07], "F": [0.08, -0.08]}, "list_of_orders": [{"order": "the ground state's order (spins opposed in none of the Mn–Mn pairs at 3.09 Å, all at 5.20 Å and none at 5.82 Å)", "energy_meV_per_magnetic_atom": -12.2}, {"order": "spins opposed in none of the Mn–Mn pairs at 3.09 Å, half at 5.20 Å and all at 5.82 Å", "energy_meV_per_magnetic_atom": -10.9}, {"order": "spins opposed in none of the Mn–Mn pairs at 3.09 Å, all at 5.20 Å and all at 5.82 Å", "energy_meV_per_magnetic_atom": -10.3}, {"order": "spins opposed in none of the Mn–Mn pairs at 3.09 Å, none at 5.20 Å and all at 5.82 Å", "energy_meV_per_magnetic_atom": -10.2}, {"order": "spins opposed in all of the Mn–Mn pairs at 3.09 Å, none at 5.20 Å and none at 5.82 Å", "energy_meV_per_magnetic_atom": -8.0}, {"order": "parallel spins", "energy_meV_per_magnetic_atom": 0}]}, "ground_state": {"method": "r²SCAN+U", "program": "dft", "energy_above_hull_meV_per_atom": 37}, "notes_on_the_results": {"notes": ["By their coarse meshes of k-points, the list's energies can be several meV off.", "Spins are parallel out to 3.09 Å, and opposed in all of the Mn–Mn pairs at 5.20 Å and in all at 5.66 Å. The spins form alternating (1 0 −1) layers, 3.6 Å apart.", "This is the lowest state found from 12 collinear starts. The list's distances and energies, per Mn, are from rougher runs with fewer k-points, on the structure relaxed from parallel spins. With the full k-points, and relaxed only where that promised a gain, this state lies 12.2 meV per Mn below parallel spins. Relaxing this order promised next to no gain, so its structure is the one to which the parallel start relaxed. The list leaves out further states, from −6.9 up."]}}